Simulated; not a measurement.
{"reaction": "SiH3(nPr) → SiH4 + propene", "what": "β-Hydride elimination from nPr in propylsilane, in the gas", "ligands": {"nPr": "propyl"}, "about": "Each species is calculated as one uncharged molecule in vacuum, in its lowest form found, whatever its form in a real solid, liquid or vapour. Molecules are chosen to fill series, and some have never been made.", "series": ["β-Hydride elimination from nPr in MH3(nPr), in the gas", "β-Hydride elimination from X in SiH3X, in the gas", "β-Hydride elimination from nPr in Si(nPr)Z3, in the gas"], "method": {"program": "The DFT code, in Gaussian basis sets, with all electrons and scalar relativity (X2C).", "structures": "Shapes, conformers and spins were searched with the learned potential OrbMol-v2. The lowest few of each spin were then relaxed in PBE0-D3(BJ), which also gave the harmonic vibrations. That used x2c-TZVPPall on C and H, and the energies' basis on other atoms.", "energies": "Single points on those structures, each with a search for lower electronic states, in x2c-TZVPPall (quadruple zeta from K on) with added diffuse functions, and with no counterpoise correction. Open shells are unrestricted, and so is a singlet where that lowers it. Each species has the spin that is lowest in ωB97M-V, which is the main method. ωB97M(2) is a double hybrid.", "CCSD(T)": "On restricted Hartree–Fock orbitals, in x2c-TZVPPall, plus MP2's change on going to x2c-QZVPPall with added diffuse functions. Hf to Hg instead have cc-pwCVTZ-PP and cc-pwCVQZ-PP, with core potentials. The valence is correlated, with any shells just under it, and the rest is frozen. It isn't extrapolated to a complete basis.", "thermal_terms": "An ideal gas at 1 bar, of rigid rotors with PBE0-D3(BJ)'s unscaled harmonic vibrations. The entropy of modes under about 100 cm⁻¹ is damped by Grimme's formula. Only one conformer counts, so entropies and free energies of floppy molecules are rough. All the methods share these terms, and the spin–orbit shift.", "charges_and_bond_orders": "Intrinsic charges and spin populations come from the DFT code's own form of intrinsic atomic orbitals, and bond orders are Wiberg–Mayer indices in similar orbitals.", "spin_orbit_coupling": "Only degenerate radicals' first-order lowering is counted, from their PBE0 orbitals, or for a free atom from the DFT code's built-in PBE atom."}, "check_against_measurements": "This kind of step is unchecked, as the check had no such case. On 16 measured enthalpies of reductive elimination (of H2, CH4, SiH4 or a halogen, mostly from groups 13 and 14), ωB97M-V is off by a mean of 11 kJ/mol (3.7%), and passes the marks that were set beforehand.", "check_of_the_search": "Of 139 random reactions that were searched again, with 2.5 times the effort and other random starts, 0 of 263 species and 2 of 32 saddles came out over 4 kJ/mol lower. The largest fall in a barrier was 41 kJ/mol (13%). The reaction enthalpies moved by a mean of 0.1 kJ/mol (0.04%). That leaves out 1 whose repeat hadn't ended.", "products_less_reactants": {"enthalpy_at_298_K_kJ_per_mol": {"ωB97M-V": 112.4, "PBE0-D3(BJ)": 123.8, "r²SCAN-D4": 114.7, "ωB97M(2)": 112.9, "CCSD(T)": 108.0}, "agreement": "The 5 values agree on its sign. They span 16 kJ/mol, or 14% of ωB97M-V's.", "its_parts_kJ_per_mol": {"ωB97M-V electronic energy": 128.7, "spin–orbit shift": 0.0, "PBE0-D3(BJ) zero-point energy": -20.0, "heating to 298 K": 3.7}, "PBE0-D3(BJ)_entropy_at_298_K_J_per_mol_K": 141, "ωB97M-V_Gibbs_energy_at_1_bar_kJ_per_mol": {"298 K": 70, "500 K": 41, "700 K": 12}, "D3(BJ)_dispersion's_part_of_PBE0's_value_kJ_per_mol": 8.3}, "barrier": {"path": "One step, in the reactant's spin, in which a hydrogen moves from the ligand's β carbon to the centre, through a four-membered ring. No other mechanism was searched, and one may be faster.", "search": "It's the lowest found in 16 tries with the learned potential OrbMol-v2, refined in PBE0-D3(BJ). Only the potential's own saddle, which lies close by, was followed downhill to both sides.", "check_against_measurements": "This reaction counts as unchecked, as the check had too few cases like it. A check on 9 measured activation energies (of β-hydride elimination from alkyls of B, Al and Ga, and of the decay of SiH4, Si2H6 and GeH4) missed its marks, as only 5 gave a saddle in PBE0. With ωB97M-V added for such saddles, 9 of the same cases give one, and ωB97M-V is off by a mean of 10 kJ/mol (6.3%), and most on Si2H6, whose saddle lies under its products. Its changes between like molecules are 83% off, and too few are clear for a verdict.", "from_the_separate_reactants_to_the_saddle_without_tunnelling": {"enthalpy_at_298_K_kJ_per_mol": {"ωB97M-V": 311.2, "PBE0-D3(BJ)": 300.1, "r²SCAN-D4": 291.2, "ωB97M(2)": 320.2, "CCSD(T)": 318.0}, "agreement": "The 5 values agree on its sign. They span 29 kJ/mol, or 9% of ωB97M-V's.", "its_parts_kJ_per_mol": {"ωB97M-V electronic energy": 325.7, "spin–orbit shift": 0.0, "PBE0-D3(BJ) zero-point energy": -12.5, "heating to 298 K": -2.0}, "PBE0-D3(BJ)_entropy_at_298_K_J_per_mol_K": -11, "ωB97M-V_Gibbs_energy_at_1_bar_kJ_per_mol": {"298 K": 315, "500 K": 316, "700 K": 318}, "D3(BJ)_dispersion's_part_of_PBE0's_value_kJ_per_mol": -2.5}, "saddle_in_PBE0-D3(BJ)": {"imaginary_wavenumber_cm⁻¹": 954, "breaking": [{"bond": "C–H", "length_Å": 1.7, "order": 0.26}, {"bond": "Si–C", "length_Å": 2.125, "order": 0.58}], "forming": [{"bond": "Si–H", "length_Å": 1.586, "order": 0.66}], "moving_hydrogen's_intrinsic_charge_e": -0.04, "centre's_intrinsic_charge_e": 0.53, "atoms_Å": "Si 0.000 0.000 0.000; H -1.353 0.254 -0.626; H 0.814 0.690 -1.078; H 1.168 -0.489 0.813; C -2.731 -0.549 1.679; C -1.328 -1.045 1.640; C -0.884 -1.845 0.575; H -2.988 -0.123 0.703; H -3.417 -1.382 1.857; H -2.885 0.205 2.449; H -0.648 0.488 1.363; H -0.763 -1.068 2.565; H -1.602 -2.122 -0.187; H -0.077 -2.545 0.739"}}, "rates": {"method": "Transition-state theory for this one path, with no tunnelling or recrossing. It's capped where the step or its reverse would outrun the collisions of hard spheres 5 Å across. It's the forward rate alone, in the high-pressure limit, so a small molecule at a reactor's pressure can be far slower, and a surface far faster. The rates aren't checked against measurements, and an error of 10 kJ/mol changes one 8-fold at 300 °C. The methods share their entropies, whose error can be tenfold too, and isn't in the spread.", "200 °C": {"log10_of_the_rate_per_s": {"ωB97M-V": -21.9, "PBE0-D3(BJ)": -20.7, "r²SCAN-D4": -19.7, "ωB97M(2)": -22.9, "CCSD(T)": -22.6}, "spread_across_methods_in_powers_of_ten": 3.2, "in_ωB97M-V": {"set_by": "the saddle", "ΔH_kJ_per_mol": 311, "log10_of_the_prefactor_of_exp(−ΔH/RT)_per_s": 12.4}}, "300 °C": {"log10_of_the_rate_per_s": {"ωB97M-V": -15.8, "PBE0-D3(BJ)": -14.8, "r²SCAN-D4": -14.0, "ωB97M(2)": -16.6, "CCSD(T)": -16.4}, "spread_across_methods_in_powers_of_ten": 2.6, "in_ωB97M-V": {"set_by": "the saddle", "ΔH_kJ_per_mol": 310, "log10_of_the_prefactor_of_exp(−ΔH/RT)_per_s": 12.5}}, "400 °C": {"log10_of_the_rate_per_s": {"ωB97M-V": -11.5, "PBE0-D3(BJ)": -10.6, "r²SCAN-D4": -9.9, "ωB97M(2)": -12.2, "CCSD(T)": -12.0}, "spread_across_methods_in_powers_of_ten": 2.2, "in_ωB97M-V": {"set_by": "the saddle", "ΔH_kJ_per_mol": 310, "log10_of_the_prefactor_of_exp(−ΔH/RT)_per_s": 12.6}}}, "species": [{"species": "SiH3(nPr)", "name": "propylsilane", "formula": "C3H10Si", "spin": "singlet", "starts_relaxed": {"by the learned potential": 24, "by DFT, until clearly higher": 2}, "in_PBE0-D3(BJ)": {"bonds_to_the_centre": [{"ligand": "H", "count": 3, "distances_Å": {"Si–H": 1.489}, "bond_order": 0.96, "relaxed_force_constant_N_per_m": 278, "ligand's_intrinsic_charge_e": -0.13}, {"ligand": "nPr", "count": 1, "distances_Å": {"Si–C": 1.875}, "bond_order": 0.93, "relaxed_force_constant_N_per_m": 281, "ligand's_intrinsic_charge_e": -0.25}], "angles_degrees": {"C–Si–H": [110, 111], "H–Si–H": [108]}, "centre's_charge_e": {"intrinsic": 0.64, "Bader": 2.71}, "dipole_moment_D": 0.91, "highest_filled_level_eV": -8.49, "orbital_gap_eV": 8.31, "zero_point_energy_kJ_per_mol": 310.6, "entropy_at_298_K_J_per_mol_K": 328, "strongest_harmonic_infrared_bands_[cm⁻¹,km/mol]": [[927, 233], [947, 81], [2208, 327], [3041, 62], [3116, 76]], "atoms_Å": "Si 0.000 0.000 0.000; H -1.185 0.783 -0.447; H 0.727 -0.482 -1.206; H 0.898 0.916 0.755; C -1.712 -2.177 3.207; C -1.287 -1.002 2.342; C -0.535 -1.432 1.085; H -2.369 -2.853 2.654; H -0.845 -2.756 3.533; H -2.248 -1.847 4.099; H -2.170 -0.421 2.058; H -0.660 -0.325 2.930; H -1.158 -2.106 0.486; H 0.355 -2.010 1.359"}}, {"species": "SiH4", "name": "silane", "formula": "H4Si", "spin": "singlet", "starts_relaxed": {"by the learned potential": 16, "by DFT, until clearly higher": 3}, "in_PBE0-D3(BJ)": {"bonds_to_the_centre": [{"ligand": "H", "count": 4, "distances_Å": {"Si–H": 1.484}, "bond_order": 0.98, "relaxed_force_constant_N_per_m": 286, "ligand's_intrinsic_charge_e": -0.11}], "angles_degrees": {"H–Si–H": [109]}, "centre's_charge_e": {"intrinsic": 0.46, "Bader": 2.68}, "dipole_moment_D": 0.0, "highest_filled_level_eV": -9.85, "orbital_gap_eV": 9.75, "zero_point_energy_kJ_per_mol": 81.3, "entropy_at_298_K_J_per_mol_K": 205, "strongest_harmonic_infrared_bands_[cm⁻¹,km/mol]": [[904, 364], [2238, 315]], "atoms_Å": "Si 0.000 0.000 0.000; H -0.189 -1.051 -1.030; H -1.316 0.583 0.359; H 0.622 -0.597 1.207; H 0.883 1.065 -0.537"}}, {"species": "propene", "name": "propene", "formula": "C3H6", "smiles": "C=CC", "spin": "singlet"}], "run_times": ["search over shapes, conformers and spins, with the learned potential OrbMol-v2, 3 runs (5 to 14 atoms): 9 to 33 s each on 4 vCPUs (AMD EPYC).", "PBE0-D3(BJ) relaxations and vibrations, in the DFT code, 3 runs (5 to 14 atoms): 12 to 62 s each on 4 vCPUs (AMD EPYC).", "single points in four functionals, with PBE0's charges and bond orders, in the DFT code, 4 runs (5 to 14 atoms): 12 to 91 s each on 4 vCPUs (AMD EPYC).", "CCSD(T) in a triple-zeta basis, and MP2 in a quadruple-zeta one, in the DFT code, 2 runs (14 atoms): 24 to 27 s each on 16 vCPUs (AMD EPYC).", "CCSD(T) in a triple-zeta basis, and MP2 in a quadruple-zeta one, in the DFT code (5 atoms): 3 s on 4 vCPUs (AMD EPYC).", "CCSD(T) in a triple-zeta basis, and MP2 in a quadruple-zeta one, in the DFT code (9 atoms): 7 s on 8 vCPUs (AMD EPYC).", "search for the saddle point, with the learned potential OrbMol-v2 (14 atoms): 158 s on 4 vCPUs (AMD EPYC).", "PBE0-D3(BJ) saddle search and vibrations, in the DFT code (14 atoms): 74 s on 4 vCPUs (AMD EPYC)."]}